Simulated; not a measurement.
{"material": "amorphous Ga₉₄Zn₆ oxide", "family": "amorphous oxide semiconductors", "design": {"base": "Ga", "second": "Zn", "second_percent": 6, "third": null, "third_percent": 0, "fourth": null, "fourth_percent": 0}, "nominal_atomic_percent": {"Ga": 38.06, "O": 59.51, "Zn": 2.43}, "method": "One cell of this glass, which learned potentials quenched from the melt and DFT then relaxed. One cell's values scatter about the glass's. Springs kept the hot anions from pairing. So fast a quench leaves more disorder than a real glass has, and the composition may really crystallise or unmix. VASP then calculated the cells in r²SCAN+rVV10 at one k-point, without spin. A cell counts as relaxed if no force is over 0.15 eV/Å. A learned potential proposes how the ions follow a strain or a field, and directions in which it slides are pinned. That can leave one cell's modulus a fifth too high. The moduli are Voigt's averages, an upper bound. Neighbours are counted within 1.32 times the cation's usual distance to its three nearest anions, and their means are over the cations. The mean bond length averages each kind of bond's median. The formation energy is from the elements' crystals and molecules, whose runs had their own cutoff and k-meshes, with no correction. The electrons' responses are plain r²SCAN's. The spectrum is of independent electrons on a finer mesh, with the empty bands raised by HSE06's shift. Tauc's line is fitted where α is 30,000 to 200,000 per cm, and no gap is given where it ends well below the cells' lowest transitions. The index is at 633 nm, from ε∞ in a finite field, with that spectrum's dispersion.", "check_against_measurements": {"summary": "Against measurements on dense films and bulk glasses of oxides and oxynitrides, this method's mean error, and its root-mean-square error in a change, were: density 1% low and 5% (45 cases); Young's modulus 18% low and 21% (29 cases); index 1% high and 3% (34 cases); dielectric constant κ 3% low and 37% (76 cases); Tauc gap 13% low and 23% (31 cases, and 1 with no value). Over amorphous materials of all sorts, they were 1% high and 2% for 50 bond lengths, and 1% high and 13% for 53 coordination numbers. No formation energy or thermal conductivity was compared.", "properties": {"density": {"bar": "met", "least_change_taken_as_resolved": "12%"}, "Young's modulus": {"bar": "missed, with an error in a change of 21% (23% among films), against a bar of 11% and 64% for predicting no change", "least_change_taken_as_resolved": "26%"}, "refractive index": {"bar": "missed, with an error in a change of 4.1% among films, against a bar of 3.5% and 19% for predicting no change", "least_change_taken_as_resolved": "7%"}, "dielectric constant κ": {"bar": "missed, with an error in a change of 37% (45% among films), against a bar of 15% and 90% for predicting no change", "least_change_taken_as_resolved": "57%"}, "mean bond length": {"bar": "missed, with an error in a change of 2.7% among films, against a bar of 2% and 22% for predicting no change", "least_change_taken_as_resolved": "4%"}, "mean coordination number": {"bar": "missed, with an error in a change of 13% (15% among films), against a bar of 10% and 69% for predicting no change", "least_change_taken_as_resolved": "17%"}}}, "atoms_in_the_cell": {"Ga": 38, "O": 60, "Zn": 3}, "density_g_per_cm3": 5.446, "youngs_modulus_gpa": 127.768, "mean_coordination": 4.829, "mean_bond_length_angstrom": 1.914, "formation_energy_ev_per_atom": -1.972, "bulk_modulus_gpa": 117.404, "shear_modulus_gpa": 48.447, "failures": [], "structure_from_the_learned_potential": {"cubic_cell_side_angstrom": 10.573, "positions_angstrom": {"Ga": [[5.84, 5.754, 10.032], [3.607, 7.676, 8.879], [2.814, 9.283, 3.243], [4.89, 3.183, 9.146], [0.389, 4.107, 1.493], [5.868, 10.155, 2.018], [6.254, 2.979, 1.925], [9.649, 8.152, 8.252], [8.609, 2.873, 10.367], [1.415, 4.089, 4.577], [9.504, 0.97, 8.235], [1.349, 2.933, 9.296], [6.026, 0.307, 9.316], [0.262, 7.028, 2.909], [2.46, 0.035, 9.269], [5.562, 4.165, 5.07], [8.578, 5.977, 1.095], [0.86, 0.801, 4.545], [10.102, 5.302, 6.755], [7.06, 8.133, 9.289], [7.697, 3.576, 7.556], [8.277, 1.741, 5.387], [3.735, 7.378, 1.506], [0.833, 0.805, 1.284], [2.798, 2.145, 6.769], [3.895, 1.527, 0.824], [6.109, 5.892, 2.745], [8.427, 10.263, 0.25], [8.682, 4.504, 3.979], [3.307, 6.621, 4.821], [8.934, 1.39, 2.65], [7.921, 8.524, 3.591], [2.972, 9.641, 6.286], [0.973, 8.168, 0.315], [0.295, 8.223, 5.356], [3.766, 4.903, 7.143], [7.533, 9.41, 6.694], [1.331, 5.746, 9.141]], "O": [[1.819, 4.413, 2.771], [1.232, 9.977, 10.531], [4.762, 5.849, 0.986], [3.751, 0.67, 6.128], [6.766, 3.052, 6.016], [1.65, 1.249, 8.105], [10.391, 7.175, 6.748], [7.363, 7.246, 2.351], [7.061, 5.353, 4.4], [7.095, 4.681, 1.692], [9.753, 8.272, 3.88], [3.047, 3.323, 8.372], [2.501, 5.121, 5.631], [2.911, 9.18, 8.063], [0.019, 2.355, 2.122], [5.305, 7.472, 9.403], [7.19, 8.264, 5.245], [1.569, 4.469, 10.521], [10.211, 7.214, 1.189], [10.225, 4.445, 5.108], [2.744, 7.5, 10.5], [7.102, 0.417, 5.827], [9.443, 9.88, 7.364], [1.365, 6.998, 4.423], [8.291, 5.168, 6.921], [7.442, 10.18, 2.921], [2.817, 6.235, 8.075], [5.103, 1.264, 2.186], [9.689, 0.033, 1.512], [1.794, 0.249, 2.983], [4.346, 9.081, 2.146], [4.948, 5.884, 5.897], [4.145, 0.253, 10.064], [9.489, 4.425, 0.367], [1.221, 9.828, 5.59], [8.027, 0.896, 9.433], [7.499, 6.472, 10.211], [6.562, 9.883, 0.303], [5.127, 3.849, 3.244], [10.237, 2.074, 9.628], [5.505, 1.727, 8.306], [7.284, 3.571, 9.31], [9.744, 5.361, 2.72], [9.635, 0.817, 4.371], [3.504, 8.558, 4.887], [2.141, 1.827, 0.375], [0.468, 7.378, 9.24], [8.785, 8.777, 9.849], [1.924, 8.026, 2.175], [8.094, 2.748, 3.765], [1.592, 2.341, 5.286], [9.045, 2.289, 7.02], [7.733, 2.002, 1.252], [4.215, 6.448, 3.202], [5.202, 4.863, 8.536], [0.524, 4.483, 8.052], [7.899, 7.681, 7.652], [4.806, 3.132, 0.442], [4.242, 3.276, 6.158], [6.296, 9.546, 8.12]], "Zn": [[3.634, 4.555, 2.118], [5.542, 1.411, 6.372], [7.027, 6.533, 6.155]]}}, "structure_relaxed_by_dft": {"cubic_cell_side_angstrom": 10.509, "positions_angstrom": {"Ga": [[6.047, 5.528, 9.84], [3.651, 7.562, 8.795], [2.825, 9.195, 3.204], [4.652, 3.129, 9.125], [0.446, 4.086, 1.504], [5.866, 10.064, 1.984], [6.391, 2.873, 2.186], [9.57, 8.09, 8.191], [8.57, 2.922, 10.379], [1.307, 4.061, 4.513], [9.507, 0.978, 8.179], [1.267, 2.939, 9.253], [6.056, 0.416, 9.194], [0.308, 7.045, 2.89], [2.456, 0.054, 9.165], [5.495, 4.186, 5.016], [8.64, 6.039, 1.077], [0.835, 0.741, 4.533], [9.839, 5.106, 6.744], [6.995, 8.142, 9.274], [7.326, 3.482, 7.671], [8.185, 1.821, 5.411], [3.819, 7.272, 1.451], [0.839, 0.814, 1.299], [2.684, 2.127, 6.688], [3.872, 1.548, 0.876], [6.096, 5.866, 2.676], [8.385, 10.259, 0.254], [8.526, 4.483, 3.738], [3.275, 6.545, 4.75], [8.869, 1.269, 2.681], [7.897, 8.474, 3.581], [2.973, 9.524, 6.252], [1.033, 8.127, 0.307], [0.268, 8.119, 5.4], [3.708, 4.848, 7.044], [7.446, 9.376, 6.639], [1.295, 5.711, 9.041]], "O": [[1.883, 4.346, 2.737], [1.324, 9.928, 10.491], [4.993, 5.8, 0.948], [3.7, 0.65, 6.194], [6.691, 3.07, 5.93], [1.496, 1.208, 8.035], [10.231, 6.997, 6.714], [7.363, 7.229, 2.306], [7.004, 5.38, 4.4], [7.321, 4.588, 1.923], [9.717, 8.258, 3.888], [2.946, 3.241, 8.297], [2.43, 5.043, 5.572], [2.93, 9.093, 8.039], [10.494, 2.345, 2.165], [5.352, 7.261, 9.216], [7.093, 8.222, 5.196], [1.623, 4.477, 10.449], [10.136, 7.288, 1.183], [10.002, 4.327, 5.042], [2.796, 7.391, 10.422], [7.019, 0.449, 5.772], [9.388, 9.829, 7.28], [1.39, 6.985, 4.423], [8.053, 5.095, 7.095], [7.442, 10.145, 2.893], [2.779, 6.175, 7.98], [5.116, 1.245, 2.199], [9.679, 10.479, 1.525], [1.804, 0.235, 2.979], [4.34, 9.021, 2.069], [4.857, 5.873, 5.826], [4.168, 0.503, 9.851], [9.517, 4.457, 0.346], [1.213, 9.729, 5.603], [7.972, 0.946, 9.352], [7.566, 6.493, 10.149], [6.513, 9.801, 0.252], [5.105, 3.831, 3.205], [10.157, 2.043, 9.674], [5.732, 1.963, 8.212], [7.169, 3.764, 9.513], [9.82, 5.369, 2.703], [9.54, 0.846, 4.425], [3.547, 8.502, 4.832], [2.121, 1.857, 0.415], [0.493, 7.363, 9.168], [8.757, 8.797, 9.759], [1.935, 7.949, 2.139], [7.89, 2.665, 3.675], [1.51, 2.314, 5.235], [8.877, 2.345, 7.091], [7.714, 1.899, 1.226], [4.193, 6.39, 3.125], [5.177, 4.718, 8.358], [0.472, 4.391, 8.013], [7.808, 7.682, 7.607], [4.644, 3.198, 0.477], [4.168, 3.217, 6.066], [6.178, 9.532, 8.049]], "Zn": [[3.664, 4.418, 1.906], [5.45, 1.442, 6.279], [6.969, 6.495, 6.157]]}}, "run_times": ["melt and quench on the learned potential PET-MAD-S 1.6 (with VASP's single points, to correct its pressure), 6 runs (99 to 101 atoms): 2,060 to 3,902 s each on 16 vCPUs (AMD EPYC, Intel Xeon).", "r²SCAN+rVV10 relaxation in VASP, 6 runs (99 to 101 atoms): 510 to 2,089 s each on 16 vCPUs (AMD EPYC, Intel Xeon).", "r²SCAN response to a field in VASP, 4 runs (99 to 101 atoms): 1,393 to 2,796 s each on 16 vCPUs (AMD EPYC, Intel Xeon).", "r²SCAN+rVV10 force constants in VASP, 4 runs (99 to 101 atoms): 988 to 1,737 s each on 16 vCPUs (AMD EPYC).", "r²SCAN+rVV10 elastic constants in VASP, 6 runs (99 to 101 atoms): 1,454 to 2,103 s each on 16 vCPUs (AMD EPYC, Intel Xeon).", "HSE06 levels in VASP, 4 runs (99 to 101 atoms): 243 to 575 s each on 16 vCPUs (AMD EPYC).", "r²SCAN optical spectrum in VASP, 4 runs (99 to 101 atoms): 1,157 to 3,343 s each on 16 vCPUs (AMD EPYC)."]}